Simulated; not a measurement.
{"material": "amorphous Al₀.₉Hf₀.₁O₁.₅₅ on InGaAs₂", "family": "amorphous insulators on silicon, germanium and other cubic channels", "design": {"channel": "InGaAs2", "host": "Al", "guest": "Hf", "share": 0.1, "nitrogen": 0}, "what": "one periodic stack of amorphous Al₀.₉Hf₀.₁O₁.₅₅ and InGaAs₂(001), with two interfaces", "formula": "Al58Ga24Hf6In24As40O111", "method": "A stack is periodic, with two abrupt interfaces on InGaAs₂(001), and has no native oxide, interlayer, hydrogen or fixed charge. Both of the channel's faces end in Ga and In. The insulator has just enough extra anions to take the electrons of the faces' cut bonds. The channel is an unstrained, ordered cell of eight atoms, and not a random alloy. The insulator was melted and quenched between the faces by the learned potential PET-MAD, with every mass set to 25 u, under restraints that keep the channel whole, its back bonds free of anions, the anions apart and the film unpolarised. Then r²SCAN relaxed it for up to about eight steps at one k-point, with the channel's inner planes held, and lined up the two sides by the potentials at their atoms. The insulator's edges are medians over 6 cells of the glass alone, which PET-MAD quenched and r²SCAN relaxed. They are from PBE0 with 1/ε∞ of exact exchange, in one snapshot of PET-MAD's zero-point and 300 K vibrations. The channel's edges are HSE06's at r²SCAN's lattice, with the valence edge raised as spin–orbit coupling raises r²SCAN's. The code is our DFT code, but for the channel's lattice and spin–orbit shift and the glass's ε∞, which are VASP's.", "check_against_measurements": {"summary": "This method failed its check, against internal photoemission from one group on 12 channels and photoemission from seven groups on silicon. Between channels, a change in the insulator's conduction edge over the channel's valence edge was 0.68 eV off (root mean square), where 0.5 was allowed and predicting no change gives 0.70. A change of insulator was 0.69 eV off for electrons, against 0.64, and 0.87 for holes, against 0.92. Without silica, both were about twice as far off as predicting no change. Against internal photoemission, the conduction edges of insulators other than silica lay 0.5 eV too low on silicon, on average, and 0.5 eV too high on germanium. Barriers for holes were 0.7 eV too high on average, and Al₂O₃'s and HfO₂'s on silicon 0.9 to 2.3 eV too high. Nine of the alloy channels weren't compared, SiGe among them. The channel's gap, which the barrier for electrons subtracts, is unchecked, as are the density, the permittivity and the bonds.", "properties": {}}, "caveats": ["The potential feels no long-range field, and it sets where the ions near the interface end up, and so the interface's dipole. Melting eight pairs again in r²SCAN moved their mean barriers by up to 0.7 eV, and the standard errors leave that out.", "A stack has a gap if r²SCAN gives it over 0.3 eV at its one k-point. The others are averaged in, and the mean is unsound if they are the majority.", "By our own rule, a cell is partly crystallised if its cations' strongest Bragg peak is over half a perfect crystal's. Glassy ones have 0.15 to 0.4 of it, and some lie between.", "The hybrid's gaps of these glasses can miss those of real films by about 2 eV either way. Silica's is 9.9 eV against a measured 8.9 (Afanas'ev and Stesmans, 2000)."], "against_photoemission": "This very pair wasn't compared. In the check's Al₂O₃ on InGaAs₂, the insulator's conduction edge over the channel's valence edge is 0.27 eV below one group's measured value, and the barrier for holes is 1.33 eV above what follows from that group's gap of the insulator. This design may miss by another amount.", "this_stack": {"electron_barrier_ev": 2.931, "hole_barrier_ev": 3.651, "r2scan_gap_at_one_k_point_ev": 1.46}, "mean_of_all_stacks": {"electron_barrier_ev": 2.952, "hole_barrier_ev": 3.634, "percent_with_a_gap": 100.0}, "partly_crystallised": false, "strongest_bragg_peak_of_the_cations": 0.165, "mean_atom_of_the_channel_faces": {"bonds_to_insulator_anions": 2.312, "bonds_to_insulator_cations": 0.312, "bonds_along_the_face": 0.0, "share_with_under_four_bonds": 0.0}, "largest_force_left_ev_angstrom": 0.076, "quench_ps": 13.8, "structure_from_learned_potential": {"lattice_angstrom": [[11.782, 0.0, 0.0], [0.0, 11.782, 0.0], [0.0, 0.0, 32.246]], "sites_fractional": [["Ga", 0.0016, 0.0086, 0.4461], ["In", 0.2201, 0.2097, 0.4513], ["Ga", 0.0138, 0.495, 0.4471], ["In", 0.2429, 0.761, 0.453], ["Ga", 0.4962, 0.9837, 0.4458], ["In", 0.7851, 0.2994, 0.4706], ["Ga", 0.4749, 0.4781, 0.463], ["In", 0.8072, 0.7757, 0.46], ["As", 0.1183, 0.3597, 0.406], ["As", 0.3916, 0.1285, 0.4079], ["As", 0.1154, 0.8795, 0.4045], ["As", 0.3809, 0.6205, 0.4151], ["As", 0.6168, 0.3734, 0.4189], ["As", 0.8789, 0.1484, 0.4118], ["As", 0.6357, 0.864, 0.4128], ["As", 0.8973, 0.6322, 0.4079], ["Ga", 0.9959, 0.2455, 0.3622], ["In", 0.2556, 0.0046, 0.3627], ["Ga", 0.0019, 0.7529, 0.3614], ["In", 0.2524, 0.5006, 0.3659], ["Ga", 0.5073, 0.2568, 0.3656], ["In", 0.7547, 0.0073, 0.3669], ["Ga", 0.5035, 0.7452, 0.3677], ["In", 0.7458, 0.5017, 0.3682], ["As", 0.1151, 0.125, 0.3197], ["As", 0.385, 0.375, 0.3197], ["As", 0.1151, 0.625, 0.3197], ["As", 0.385, 0.875, 0.3197], ["As", 0.6151, 0.125, 0.3197], ["As", 0.885, 0.375, 0.3197], ["As", 0.6151, 0.625, 0.3197], ["As", 0.885, 0.875, 0.3197], ["Ga", 0.0, 0.0, 0.274], ["In", 0.25, 0.25, 0.274], ["Ga", 0.0, 0.5, 0.274], ["In", 0.25, 0.75, 0.274], ["Ga", 0.5, 0.0, 0.274], ["In", 0.75, 0.25, 0.274], ["Ga", 0.5, 0.5, 0.274], ["In", 0.75, 0.75, 0.274], ["As", 0.1151, 0.375, 0.2284], ["As", 0.385, 0.125, 0.2284], ["As", 0.1151, 0.875, 0.2284], ["As", 0.385, 0.625, 0.2284], ["As", 0.6151, 0.375, 0.2284], ["As", 0.885, 0.125, 0.2284], ["As", 0.6151, 0.875, 0.2284], ["As", 0.885, 0.625, 0.2284], ["Ga", 0.0, 0.25, 0.1827], ["In", 0.25, 0.0, 0.1827], ["Ga", 0.0, 0.75, 0.1827], ["In", 0.25, 0.5, 0.1827], ["Ga", 0.5, 0.25, 0.1827], ["In", 0.75, 0.0, 0.1827], ["Ga", 0.5, 0.75, 0.1827], ["In", 0.75, 0.5, 0.1827], ["As", 0.1151, 0.125, 0.137], ["As", 0.385, 0.375, 0.137], ["As", 0.1151, 0.625, 0.137], ["As", 0.385, 0.875, 0.137], ["As", 0.6151, 0.125, 0.137], ["As", 0.885, 0.375, 0.137], ["As", 0.6151, 0.625, 0.137], ["As", 0.885, 0.875, 0.137], ["Ga", 0.0022, 0.9936, 0.0935], ["In", 0.2526, 0.2483, 0.0929], ["Ga", 0.9935, 0.5006, 0.0888], ["In", 0.2588, 0.7409, 0.0905], ["Ga", 0.5035, 0.9947, 0.0923], ["In", 0.758, 0.2468, 0.0909], ["Ga", 0.5008, 0.5034, 0.0924], ["In", 0.7525, 0.747, 0.0869], ["As", 0.1221, 0.3715, 0.0455], ["As", 0.3758, 0.1105, 0.0498], ["As", 0.1146, 0.8647, 0.0476], ["As", 0.3955, 0.6215, 0.041], ["As", 0.621, 0.3856, 0.0492], ["As", 0.8909, 0.1112, 0.0472], ["As", 0.6105, 0.8749, 0.0445], ["As", 0.8721, 0.6083, 0.0369], ["Ga", 0.0375, 0.2116, 0.0092], ["In", 0.2483, 0.9798, 0.0003], ["Ga", 0.0251, 0.7199, 0.0043], ["In", 0.2537, 0.4968, 0.9988], ["Ga", 0.5128, 0.2314, 0.0183], ["In", 0.7386, 0.0093, 0.0002], ["Ga", 0.4895, 0.7643, 0.9918], ["In", 0.6849, 0.5133, 0.9837], ["Al", 0.4834, 0.7494, 0.5893], ["Hf", 0.1737, 0.8311, 0.5596], ["O", 0.8019, 0.3013, 0.7414], ["O", 0.4129, 0.5233, 0.872], ["O", 0.6437, 0.4932, 0.8242], ["O", 0.1235, 0.7717, 0.5029], ["O", 0.5432, 0.3479, 0.8929], ["O", 0.6688, 0.2024, 0.5782], ["Al", 0.7067, 0.6192, 0.8468], ["Al", 0.0897, 0.2874, 0.858], ["Al", 0.9362, 0.3143, 0.768], ["O", 0.0531, 0.967, 0.5471], ["O", 0.0304, 0.7922, 0.8651], ["O", 0.7715, 0.1368, 0.5018], ["Al", 0.9345, 0.8318, 0.6238], ["O", 0.1353, 0.5615, 0.4724], ["O", 0.9961, 0.0003, 0.9185], ["Al", 0.5254, 0.8129, 0.729], ["O", 0.1402, 0.1829, 0.8889], ["O", 0.9816, 0.4907, 0.941], ["Al", 0.076, 0.1502, 0.6946], ["O", 0.0977, 0.6289, 0.7214], ["O", 0.2047, 0.3927, 0.8494], ["Al", 0.8897, 0.9449, 0.693], ["Al", 0.4142, 0.2555, 0.5264], ["O", 0.9837, 0.569, 0.543], ["Al", 0.4542, 0.3966, 0.9334], ["Hf", 0.1728, 0.0943, 0.542], ["O", 0.9294, 0.7997, 0.6781], ["Al", 0.9151, 0.3635, 0.934], ["Al", 0.1657, 0.9577, 0.7176], ["Al", 0.6475, 0.1321, 0.8407], ["Al", 0.3048, 0.8256, 0.7794], ["O", 0.8312, 0.3704, 0.8098], ["Al", 0.5225, 0.4174, 0.8459], ["Al", 0.4348, 0.501, 0.5505], ["Al", 0.9871, 0.5883, 0.7564], ["O", 0.2302, 0.8755, 0.6781], ["O", 0.7483, 0.6564, 0.5063], ["O", 0.1633, 0.242, 0.5694], ["Al", 0.7636, 0.7464, 0.7597], ["O", 0.5783, 0.8477, 0.6154], ["O", 0.7371, 0.651, 0.6602], ["O", 0.6314, 0.1518, 0.9931], ["Al", 0.7042, 0.9986, 0.7359], ["Al", 0.2769, 0.3863, 0.8003], ["O", 0.7942, 0.7156, 0.8131], ["O", 0.1969, 0.8768, 0.9337], ["O", 0.0671, 0.8039, 0.6048], ["Al", 0.5242, 0.9843, 0.8879], ["Al", 0.8351, 0.5226, 0.5269], ["O", 0.0282, 0.0058, 0.7024], ["O", 0.5258, 0.4034, 0.5752], ["O", 0.029, 0.2544, 0.728], ["O", 0.8039, 0.8841, 0.7411], ["Hf", 0.7125, 0.7804, 0.9245], ["O", 0.0614, 0.6398, 0.7995], ["O", 0.2295, 0.0414, 0.6049], ["O", 0.3921, 0.3999, 0.5069], ["O", 0.0001, 0.7443, 0.9444], ["Al", 0.2657, 0.5858, 0.6017], ["Al", 0.3092, 0.7453, 0.6858], ["Al", 0.6071, 0.6767, 0.5257], ["O", 0.7785, 0.1095, 0.9378], ["Al", 0.8674, 0.6626, 0.682], ["Al", 0.5002, 0.0133, 0.789], ["O", 0.1984, 0.9171, 0.7667], ["O", 0.5164, 0.5694, 0.5081], ["O", 0.4418, 0.8839, 0.7705], ["O", 0.8966, 0.4441, 0.4802], ["O", 0.983, 0.3707, 0.6032], ["O", 0.0056, 0.2471, 0.8133], ["O", 0.6215, 0.7273, 0.7526], ["Al", 0.423, 0.9096, 0.5163], ["O", 0.5881, 0.367, 0.7476], ["O", 0.7635, 0.3652, 0.9444], ["Al", 0.9689, 0.5203, 0.5993], ["O", 0.8156, 0.888, 0.8781], ["Al", 0.7823, 0.2178, 0.6981], ["Al", 0.4903, 0.6197, 0.9078], ["Al", 0.1987, 0.6339, 0.765], ["O", 0.8139, 0.6605, 0.8862], ["O", 0.7894, 0.151, 0.8521], ["O", 0.5604, 0.2347, 0.5141], ["O", 0.0644, 0.2029, 0.6449], ["O", 0.3045, 0.2649, 0.6434], ["O", 0.5305, 0.5188, 0.9467], ["Al", 0.1327, 0.3792, 0.7343], ["O", 0.7313, 0.9843, 0.5563], ["O", 0.1426, 0.6237, 0.9807], ["O", 0.3028, 0.1743, 0.5064], ["O", 0.0066, 0.4432, 0.7578], ["O", 0.4043, 0.1281, 0.7852], ["O", 0.8968, 0.9246, 0.4796], ["Al", 0.945, 0.2305, 0.6122], ["O", 0.4932, 0.3993, 0.6567], ["O", 0.2171, 0.1016, 0.7111], ["Al", 0.8764, 0.2638, 0.8434], ["O", 0.8596, 0.9603, 0.6359], ["O", 0.4895, 0.2838, 0.9647], ["Al", 0.129, 0.6936, 0.8438], ["O", 0.5312, 0.0136, 0.5051], ["Al", 0.3104, 0.1753, 0.7439], ["O", 0.2083, 0.6561, 0.5572], ["O", 0.8192, 0.5409, 0.5844], ["O", 0.096, 0.1002, 0.4809], ["O", 0.6397, 0.2274, 0.6789], ["O", 0.5716, 0.9966, 0.8358], ["O", 0.4058, 0.7163, 0.9336], ["O", 0.2523, 0.7211, 0.8145], ["O", 0.336, 0.821, 0.6007], ["O", 0.1598, 0.6026, 0.8882], ["Al", 0.6871, 0.1697, 0.63], ["Hf", 0.8846, 0.0285, 0.5334], ["O", 0.6089, 0.2652, 0.8154], ["O", 0.4081, 0.6177, 0.5849], ["O", 0.6021, 0.6777, 0.8796], ["O", 0.4207, 0.3665, 0.8087], ["O", 0.9548, 0.3295, 0.8824], ["O", 0.305, 0.4368, 0.9363], ["O", 0.9329, 0.1536, 0.5672], ["Hf", 0.6498, 0.2257, 0.9365], ["O", 0.2871, 0.9508, 0.5345], ["Al", 0.2964, 0.9315, 0.6333], ["Al", 0.642, 0.1044, 0.5299], ["Al", 0.0636, 0.6064, 0.9343], ["O", 0.6486, 0.0297, 0.6347], ["O", 0.5034, 0.7929, 0.5346], ["Al", 0.7227, 0.9159, 0.6066], ["O", 0.4471, 0.8012, 0.6822], ["Al", 0.0599, 0.8616, 0.9166], ["O", 0.639, 0.6957, 0.9716], ["O", 0.8257, 0.2203, 0.6449], ["O", 0.4282, 0.2489, 0.7248], ["O", 0.6258, 0.0799, 0.7697], ["Al", 0.0716, 0.1316, 0.9312], ["O", 0.6011, 0.8972, 0.9208], ["O", 0.1255, 0.521, 0.6121], ["Hf", 0.1601, 0.3445, 0.6188], ["O", 0.1409, 0.1123, 0.9797], ["O", 0.3048, 0.7171, 0.7395], ["O", 0.3849, 0.8795, 0.4644], ["O", 0.8117, 0.8914, 0.9579], ["Al", 0.3394, 0.139, 0.6188], ["O", 0.5942, 0.9348, 0.7072], ["Al", 0.2669, 0.4911, 0.8868], ["O", 0.7348, 0.4017, 0.5246], ["Al", 0.496, 0.2627, 0.7761], ["Al", 0.6324, 0.3274, 0.5511], ["O", 0.2512, 0.6373, 0.6555], ["O", 0.4169, 0.2142, 0.5807], ["O", 0.8106, 0.7863, 0.5959], ["O", 0.1503, 0.4207, 0.6826], ["O", 0.9833, 0.2413, 0.9557], ["Al", 0.3433, 0.8534, 0.9274], ["O", 0.3107, 0.4363, 0.5904], ["O", 0.6145, 0.6588, 0.5789], ["O", 0.8595, 0.6428, 0.7374], ["Al", 0.1159, 0.5657, 0.6692], ["Al", 0.5358, 0.3243, 0.6979], ["Al", 0.7, 0.367, 0.7843], ["O", 0.2245, 0.2827, 0.7658], ["O", 0.3877, 0.9377, 0.8874], ["Al", 0.4199, 0.351, 0.6147], ["Al", 0.844, 0.9918, 0.9165], ["O", 0.8088, 0.0745, 0.7093], ["O", 0.3916, 0.8907, 0.9784], ["O", 0.2309, 0.4902, 0.7664], ["Al", 0.8788, 0.7698, 0.8559], ["O", 0.9668, 0.582, 0.6535], ["Al", 0.1052, 0.6243, 0.5193], ["Al", 0.7391, 0.6514, 0.6071], ["O", 0.5797, 0.1273, 0.8925], ["O", 0.4116, 0.0243, 0.646], ["Al", 0.5366, 0.9412, 0.6559]]}, "structure_after_r2scan": {"lattice_angstrom": [[11.782, 0.0, 0.0], [0.0, 11.782, 0.0], [0.0, 0.0, 32.246]], "sites_fractional": [["Ga", 0.9988, 0.0109, 0.4474], ["In", 0.2171, 0.2128, 0.4519], ["Ga", 0.0101, 0.4971, 0.4482], ["In", 0.2395, 0.7635, 0.4538], ["Ga", 0.4927, 0.9871, 0.4465], ["In", 0.7809, 0.303, 0.4714], ["Ga", 0.4709, 0.4817, 0.4643], ["In", 0.8035, 0.7785, 0.4607], ["As", 0.1147, 0.3621, 0.4067], ["As", 0.3894, 0.1327, 0.4087], ["As", 0.1128, 0.882, 0.4054], ["As", 0.3791, 0.6232, 0.4159], ["As", 0.6135, 0.3752, 0.4197], ["As", 0.8767, 0.1505, 0.4124], ["As", 0.6325, 0.8659, 0.4135], ["As", 0.8952, 0.6355, 0.4086], ["Ga", 0.9956, 0.2453, 0.3625], ["In", 0.2559, 0.005, 0.3635], ["Ga", 0.0025, 0.7538, 0.3619], ["In", 0.2519, 0.5006, 0.3665], ["Ga", 0.5076, 0.2577, 0.3657], ["In", 0.7544, 0.0073, 0.3673], ["Ga", 0.5023, 0.746, 0.3679], ["In", 0.7456, 0.5019, 0.3691], ["As", 0.1151, 0.125, 0.3197], ["As", 0.385, 0.375, 0.3197], ["As", 0.1151, 0.625, 0.3197], ["As", 0.385, 0.875, 0.3197], ["As", 0.6151, 0.125, 0.3197], ["As", 0.885, 0.375, 0.3197], ["As", 0.6151, 0.625, 0.3197], ["As", 0.885, 0.875, 0.3197], ["Ga", 0.0, 0.0, 0.274], ["In", 0.25, 0.25, 0.274], ["Ga", 0.0, 0.5, 0.274], ["In", 0.25, 0.75, 0.274], ["Ga", 0.5, 0.0, 0.274], ["In", 0.75, 0.25, 0.274], ["Ga", 0.5, 0.5, 0.274], ["In", 0.75, 0.75, 0.274], ["As", 0.1151, 0.375, 0.2284], ["As", 0.385, 0.125, 0.2284], ["As", 0.1151, 0.875, 0.2284], ["As", 0.385, 0.625, 0.2284], ["As", 0.6151, 0.375, 0.2284], ["As", 0.885, 0.125, 0.2284], ["As", 0.6151, 0.875, 0.2284], ["As", 0.885, 0.625, 0.2284], ["Ga", 0.0, 0.25, 0.1827], ["In", 0.25, 0.0, 0.1827], ["Ga", 0.0, 0.75, 0.1827], ["In", 0.25, 0.5, 0.1827], ["Ga", 0.5, 0.25, 0.1827], ["In", 0.75, 0.0, 0.1827], ["Ga", 0.5, 0.75, 0.1827], ["In", 0.75, 0.5, 0.1827], ["As", 0.1151, 0.125, 0.137], ["As", 0.385, 0.375, 0.137], ["As", 0.1151, 0.625, 0.137], ["As", 0.385, 0.875, 0.137], ["As", 0.6151, 0.125, 0.137], ["As", 0.885, 0.375, 0.137], ["As", 0.6151, 0.625, 0.137], ["As", 0.885, 0.875, 0.137], ["Ga", 0.0002, 0.9951, 0.0934], ["In", 0.2502, 0.2508, 0.0931], ["Ga", 0.9918, 0.5018, 0.0888], ["In", 0.2558, 0.7435, 0.0904], ["Ga", 0.5019, 0.9957, 0.0923], ["In", 0.7545, 0.2501, 0.0909], ["Ga", 0.4992, 0.5043, 0.0922], ["In", 0.7515, 0.7473, 0.0873], ["As", 0.1189, 0.3726, 0.0456], ["As", 0.3717, 0.1105, 0.0503], ["As", 0.1093, 0.8653, 0.0476], ["As", 0.3928, 0.6239, 0.0414], ["As", 0.6169, 0.385, 0.0483], ["As", 0.8868, 0.1132, 0.0479], ["As", 0.6086, 0.8753, 0.0448], ["As", 0.8667, 0.6063, 0.0374], ["Ga", 0.0327, 0.2133, 0.0099], ["In", 0.243, 0.9822, 0.0011], ["Ga", 0.019, 0.7195, 0.0051], ["In", 0.2494, 0.4997, 0.9994], ["Ga", 0.508, 0.2296, 0.018], ["In", 0.7354, 0.0127, 0.0005], ["Ga", 0.4855, 0.7661, 0.9923], ["In", 0.6779, 0.5117, 0.9827], ["Al", 0.4765, 0.7529, 0.5905], ["Hf", 0.1667, 0.835, 0.56], ["O", 0.7928, 0.2996, 0.743], ["O", 0.4022, 0.523, 0.8726], ["O", 0.6348, 0.4919, 0.8258], ["O", 0.1177, 0.7741, 0.5035], ["O", 0.5337, 0.3464, 0.8931], ["O", 0.6627, 0.2063, 0.5794], ["Al", 0.6972, 0.6184, 0.8479], ["Al", 0.0806, 0.2843, 0.8587], ["Al", 0.927, 0.3136, 0.7693], ["O", 0.0484, 0.9716, 0.547], ["O", 0.0204, 0.7911, 0.8662], ["O", 0.7665, 0.1409, 0.5029], ["Al", 0.9271, 0.8349, 0.6246], ["O", 0.1314, 0.5628, 0.4737], ["O", 0.9879, 0.9999, 0.9193], ["Al", 0.5156, 0.8132, 0.7297], ["O", 0.1329, 0.1816, 0.8899], ["O", 0.9701, 0.4904, 0.9411], ["Al", 0.0673, 0.1506, 0.6957], ["O", 0.0879, 0.6278, 0.7223], ["O", 0.1946, 0.3908, 0.8506], ["Al", 0.8813, 0.9451, 0.6942], ["Al", 0.4092, 0.2599, 0.5277], ["O", 0.9779, 0.5718, 0.5439], ["Al", 0.4447, 0.3944, 0.9338], ["Hf", 0.1679, 0.0981, 0.5424], ["O", 0.9216, 0.8003, 0.6787], ["Al", 0.9055, 0.362, 0.9344], ["Al", 0.1566, 0.9582, 0.7185], ["Al", 0.6403, 0.1227, 0.8376], ["Al", 0.2945, 0.8239, 0.78], ["O", 0.8221, 0.368, 0.8114], ["Al", 0.5125, 0.418, 0.8468], ["Al", 0.4299, 0.5055, 0.5515], ["Al", 0.977, 0.5878, 0.7573], ["O", 0.2227, 0.8776, 0.6789], ["O", 0.7432, 0.6605, 0.5074], ["O", 0.1578, 0.2458, 0.5702], ["Al", 0.7545, 0.7445, 0.7604], ["O", 0.5716, 0.8504, 0.6172], ["O", 0.7296, 0.651, 0.6609], ["O", 0.6241, 0.1497, 0.992], ["Al", 0.6974, 0.9966, 0.7379], ["Al", 0.2673, 0.3858, 0.8014], ["O", 0.7841, 0.7139, 0.8138], ["O", 0.1877, 0.8745, 0.9355], ["O", 0.0601, 0.8101, 0.6056], ["Al", 0.5131, 0.9839, 0.8889], ["Al", 0.829, 0.5265, 0.5276], ["O", 0.0193, 0.0066, 0.7036], ["O", 0.5198, 0.4072, 0.5764], ["O", 0.0202, 0.2543, 0.7292], ["O", 0.796, 0.8817, 0.7414], ["Hf", 0.7035, 0.7815, 0.9251], ["O", 0.0498, 0.6402, 0.8004], ["O", 0.2245, 0.045, 0.6055], ["O", 0.3877, 0.4041, 0.5081], ["O", 0.9915, 0.7441, 0.9456], ["Al", 0.2584, 0.5884, 0.6025], ["Al", 0.3008, 0.7467, 0.6863], ["Al", 0.6017, 0.6818, 0.5267], ["O", 0.772, 0.1119, 0.9368], ["Al", 0.8599, 0.6633, 0.6824], ["Al", 0.49, 0.01, 0.7897], ["O", 0.1879, 0.9147, 0.7672], ["O", 0.5115, 0.5739, 0.5092], ["O", 0.431, 0.882, 0.771], ["O", 0.8915, 0.4479, 0.4811], ["O", 0.9752, 0.3723, 0.6047], ["O", 0.9972, 0.2454, 0.8141], ["O", 0.6122, 0.729, 0.7534], ["Al", 0.418, 0.9132, 0.517], ["O", 0.5797, 0.3699, 0.749], ["O", 0.754, 0.3647, 0.944], ["Al", 0.9615, 0.5218, 0.5998], ["O", 0.8061, 0.8871, 0.8783], ["Al", 0.7741, 0.2176, 0.6994], ["Al", 0.4804, 0.6188, 0.9086], ["Al", 0.1886, 0.6337, 0.7657], ["O", 0.8039, 0.6602, 0.887], ["O", 0.7823, 0.1431, 0.85], ["O", 0.5552, 0.2392, 0.5153], ["O", 0.0579, 0.2038, 0.6461], ["O", 0.2977, 0.2681, 0.6445], ["O", 0.521, 0.5171, 0.947], ["Al", 0.1229, 0.3797, 0.7356], ["O", 0.7248, 0.9884, 0.5577], ["O", 0.1336, 0.6217, 0.9814], ["O", 0.299, 0.1781, 0.5074], ["O", 0.9962, 0.4428, 0.7589], ["O", 0.3981, 0.1271, 0.7845], ["O", 0.8926, 0.9281, 0.4805], ["Al", 0.9381, 0.2319, 0.6137], ["O", 0.4841, 0.4049, 0.6584], ["O", 0.2087, 0.102, 0.7119], ["Al", 0.8671, 0.259, 0.8441], ["O", 0.8515, 0.9625, 0.6374], ["O", 0.4815, 0.2819, 0.9648], ["Al", 0.1184, 0.6928, 0.8445], ["O", 0.5266, 0.0174, 0.506], ["Al", 0.303, 0.1767, 0.7439], ["O", 0.201, 0.6596, 0.5585], ["O", 0.8125, 0.544, 0.5851], ["O", 0.0933, 0.1041, 0.4812], ["O", 0.632, 0.2314, 0.6798], ["O", 0.5566, 0.9887, 0.8368], ["O", 0.3977, 0.7156, 0.9348], ["O", 0.2416, 0.7196, 0.8151], ["O", 0.3298, 0.8244, 0.6018], ["O", 0.1494, 0.6013, 0.8889], ["Al", 0.6802, 0.1727, 0.6311], ["Hf", 0.8774, 0.0324, 0.5342], ["O", 0.6006, 0.2618, 0.8154], ["O", 0.4011, 0.6213, 0.586], ["O", 0.5921, 0.6766, 0.8804], ["O", 0.4111, 0.3659, 0.8099], ["O", 0.9454, 0.3236, 0.8834], ["O", 0.2956, 0.4356, 0.9368], ["O", 0.9273, 0.1552, 0.5686], ["Hf", 0.6403, 0.225, 0.9351], ["O", 0.2818, 0.9533, 0.5351], ["Al", 0.2893, 0.9346, 0.6342], ["Al", 0.6363, 0.1083, 0.5307], ["Al", 0.0533, 0.6056, 0.9351], ["O", 0.6411, 0.033, 0.6364], ["O", 0.4973, 0.7968, 0.5358], ["Al", 0.715, 0.9194, 0.6079], ["O", 0.4387, 0.8023, 0.6829], ["Al", 0.051, 0.8612, 0.9178], ["O", 0.633, 0.6945, 0.9721], ["O", 0.8192, 0.2202, 0.6466], ["O", 0.4206, 0.2518, 0.7255], ["O", 0.624, 0.0733, 0.7747], ["Al", 0.0631, 0.1313, 0.9321], ["O", 0.5897, 0.8959, 0.9219], ["O", 0.1185, 0.522, 0.6127], ["Hf", 0.1536, 0.3467, 0.6195], ["O", 0.1329, 0.1121, 0.9806], ["O", 0.2946, 0.7163, 0.74], ["O", 0.3819, 0.8823, 0.465], ["O", 0.8025, 0.8933, 0.9579], ["Al", 0.3334, 0.1426, 0.6199], ["O", 0.5831, 0.9389, 0.7095], ["Al", 0.2565, 0.49, 0.8875], ["O", 0.729, 0.4055, 0.5255], ["Al", 0.4868, 0.2653, 0.7769], ["Al", 0.627, 0.3315, 0.5523], ["O", 0.2422, 0.6389, 0.6564], ["O", 0.4111, 0.218, 0.5821], ["O", 0.8027, 0.7893, 0.5971], ["O", 0.1409, 0.422, 0.6839], ["O", 0.9765, 0.2426, 0.957], ["Al", 0.3342, 0.852, 0.9292], ["O", 0.3045, 0.4397, 0.5916], ["O", 0.6076, 0.6619, 0.5798], ["O", 0.8504, 0.6424, 0.7377], ["Al", 0.1076, 0.5663, 0.6699], ["Al", 0.5284, 0.3289, 0.6991], ["Al", 0.6916, 0.3645, 0.7856], ["O", 0.2168, 0.2827, 0.7664], ["O", 0.3757, 0.94, 0.89], ["Al", 0.4134, 0.3551, 0.616], ["Al", 0.8358, 0.9925, 0.916], ["O", 0.7993, 0.074, 0.7109], ["O", 0.3847, 0.8897, 0.98], ["O", 0.2198, 0.4901, 0.7682], ["Al", 0.8691, 0.7685, 0.8564], ["O", 0.9593, 0.5832, 0.6539], ["Al", 0.0997, 0.627, 0.5202], ["Al", 0.7321, 0.654, 0.6078], ["O", 0.5743, 0.1244, 0.8912], ["O", 0.4044, 0.0275, 0.6474], ["Al", 0.5292, 0.9447, 0.6574]]}, "definitions": "The barrier for holes is the channel's valence edge less the insulator's, and that for electrons is the insulator's conduction edge less the channel's. By our own rule, the glass's valence edge passes over one filled level for every 20 anions, which in oxides usually puts it 0.2 to 0.7 eV under the highest, and with nitrogen can put it further. Its conduction edge passes over up to as many empty levels that are spread over fewer than ten atoms.", "run_times": ["r²SCAN and HSE06 on the channel's crystal in our DFT code (8 atoms): 279 s on 16 vCPUs (AMD EPYC).", "melt, quench and vibrations of the glass with PET-MAD, 6 runs (120 atoms): 1,011 to 3,952 s each on 4 vCPUs (AMD EPYC, Intel Xeon).", "r²SCAN relaxation of the glass in our DFT code, 6 runs (120 atoms): 106 to 282 s each on 16 vCPUs (AMD EPYC, Intel Xeon).", "levels of the glass in our DFT code, once with HSE06 and twice with dielectric-dependent PBE0, 6 runs (120 atoms): 231 to 403 s each on 16 vCPUs (AMD EPYC, Intel Xeon).", "melt and quench of the insulator on the channel with PET-MAD, 10 runs (263 atoms): 598 to 1,430 s each on 16 vCPUs (AMD EPYC, Intel Xeon).", "r²SCAN relaxation of the stack in our DFT code, 10 runs (263 atoms): 203 to 567 s each on 16 vCPUs (AMD EPYC, Intel Xeon)."]}